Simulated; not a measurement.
{"formula": "LaCo3Si2", "space_group": "P6/mmm", "property": "electric field gradients and quadrupole couplings", "method": {"name": "r²SCAN", "program": "dft", "known_error": "In our tests on 74 crystals, 83 quadrupole couplings of various elements lay typically 10% from the measured ones, and within 25% four times in five, though small ones can be far off."}, "notes": ["The gradients are for atoms at rest. Vzz is the tensor's principal value of largest size. A coupling is the size of eQVzz/h, for the isotope's tabulated quadrupole moment Q (Stone, IAEA, INDC(NDS)-0833, 2021).", "The remaining notes are on the crystal's structure and ground state.", "r²SCAN puts the magnetic metals Cr, Fe and Co too low in energy beside many of their compounds, so one that has been made can seem unstable, most of all where that element is among its competing phases."], "caution": "Some of these results are doubtful; see the notes after them.", "values": {"sites": {"La": {"Vzz_1e21_V_per_m2": 24.0, "asymmetry": 0.0, "isotope": "139La", "quadrupole_coupling_size_MHz": 120, "highest_NQR_line_MHz": 25.6}, "Co": {"Vzz_1e21_V_per_m2": 2.53, "asymmetry": 0.71, "Vzz_axis": "at right angles to c", "isotope": "59Co", "quadrupole_coupling_size_MHz": 25.7, "highest_NQR_line_MHz": 5.21}, "Si": {"Vzz_1e21_V_per_m2": -2.66, "asymmetry": 0.0}}}, "structure": {"cell": {"a": 5.36, "c": 3.436}, "sites": [["La", "1a", 0, 0, 0], ["Co", "3g", 0.5, 0, 0.5], ["Si", "2c", "1/3", "2/3", 0]], "relaxed_in": "r²SCAN", "starting_structure": "a calculated one from the Alexandria database"}, "ground_state": {"method": "r²SCAN", "program": "dft", "energy_above_hull_meV_per_atom": 73, "magnetic_order": "none"}, "notes_on_the_results": {"notes": ["By Löwdin's projections, Co's d orbitals hold 8.01 electrons, and dxy + dx²−y² − (dxz + dyz)/2 − dz² is +0.21, with z along the axis of Vzz. These counts move charge from anions to cations, so they compare only between sites with like neighbours, and to about 0.03 electron. A positive imbalance makes Vzz more positive, but uneven p orbitals, which aren't counted, often outweigh it.", "At La and Si, a coarser mesh of k-points may change the gradient by up to a quarter, or by 0.04 × 10²¹ V/m² where it is small.", "The remaining notes are on the crystal's structure and ground state.", "Another structure of this formula, one built by analogy with a form of ErCo₃Si₂, in space group Imma, lies 36 meV per atom below the crystal."]}, "run_times": {"this_property": ["r²SCAN single point with electric field gradients, 2 runs (6 atoms): 15 s (2,736 k-points) and 26 s (5,400 k-points) on 4 vCPUs (AMD EPYC).", "r²SCAN single point (6 atoms, 1,400 k-points): 14 s on 4 vCPUs (AMD EPYC).", "Together these used 3.7 vCPU-minutes."]}}